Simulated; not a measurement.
{"formula": "YPd2Cu3", "space_group": "P6/mmm", "property": "plasma frequency and Fermi velocity", "method": {"name": "r²SCAN", "program": "The DFT code and BoltzTraP2 26.3.1", "known_error": "In our tests on 28 metals, its plasma frequencies missed the measured ones by 13% in the median and were mostly too high, most of all in the magnets Fe and FeSn, at 1.7 and 2.6 times the measured."}, "notes": ["BoltzTraP2 interpolated the bands from 1120 irreducible k-points. The sums over the Fermi surface are at 300 K, without spin–orbit coupling. The plasma frequency is Drude's, unscreened. All electrons are taken to have one mean free path λ, which isn't calculated. Correlations that make electrons heavier are left out."], "values": {"plasma_frequency_eV": 4.6, "rms_fermi_velocity_1e5_m_per_s": 6.32, "resistivity_times_mean_free_path_1e-16_ohm_m2": 16.0, "lowest_plasma_frequency_eV": 4.29, "highest_plasma_frequency_eV": 5.17, "resistivity_times_mean_free_path_along_best_axis_1e-16_ohm_m2": 12.8, "resistivity_times_mean_free_path_along_worst_axis_1e-16_ohm_m2": 18.3}, "structure": {"cell": {"a": 5.053, "c": 4.275}, "sites": [["Y", "1a", 0, 0, 0], ["Pd", "2c", "1/3", "2/3", 0], ["Cu", "3g", 0.5, 0, 0.5]], "relaxed_in": "r²SCAN", "starting_structure": "a calculated one from the Alexandria database"}, "ground_state": {"method": "r²SCAN", "program": "dft", "energy_above_hull_meV_per_atom": 18, "magnetic_order": "none"}, "notes_on_the_results": {"notes": ["The plasma frequency is 4.29 eV in the ab plane and 5.17 along c, with a root mean square of 4.60. On their own k-mesh, these sums have 0.32 states per eV and atom at the Fermi level.", "The resistivity times λ is 18.3 × 10⁻¹⁶ Ω m² in the ab plane and 12.8 along c, with a harmonic mean of 16.0."]}, "run_times": {"this_property": ["r²SCAN single point with band energies, 5 runs (6 atoms, 576 k-points): from 12 s (bands at 72 k-points) to 29 s (bands at 320 k-points) on 4 vCPUs (AMD EPYC), summing to 1.7 min.", "r²SCAN single point with band energies, 2 runs (6 atoms, 576 k-points): 8 s (bands at 444 k-points) and 11 s (bands at 1,120 k-points) on 16 vCPUs (AMD EPYC).", "BoltzTraP2, band interpolation and Boltzmann transport, 4 runs (6 atoms, 4 bands): from 8 s (444 irreducible k-points) to 16 s (1,120 irreducible k-points) on 4 vCPUs (AMD EPYC), summing to 43 s.", "Together these used 15 vCPU-minutes."]}}